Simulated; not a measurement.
{"formula": "TiPO4", "space_group": "Pnma", "property": "relaxed structure and formation energy", "method": {"name": "r²SCAN+U (U = 1.4 eV on Ti)", "program": "dft", "known_error": "On oxides and halides with a U in our tests, it missed measured formation enthalpies by 0.03 eV per atom and volumes by 1% on average. Its competing phases and elements may have used any of our builds. Put on one zero, their energies agreed within 0.13 meV per atom in nine of ten, but about one magnetic run in fifty ended in another state."}, "notes": ["A learned potential took the relaxation's first steps, and DFT finished it. No distortion of lower symmetry was looked for, except any that an order of spins or orbitals brings, so the crystal may be unstable against one.", "The hull is built from a list of measured and predicted phases of these elements, in the same method. Most of those were relaxed by a learned potential and then loosely by DFT, which in a few left the potential's cell as it was.", "The energies of the metals with a U, and of O₂, F₂ and Cl₂, each have a shift that is fitted to measured formation enthalpies.", "A label such as O1 counts that element's sites, in the structure's order.", "The formation energy is relative to Ti's fitted energy, black P (measured enthalpies usually start from red P or else from white P, which lies higher) and O₂'s fitted energy.", "In our tests on six oxides and oxyhalides of Ti or V with one d electron, the gap in r²SCAN with a U was 0.1 to 0.7 eV too narrow in three, but about 0.8 too wide in the three whose measured gaps are only 0.1 to 0.2 eV.", "r²SCAN+U can choose the wrong magnetic order, or give one to a crystal that really has none.", "A U can give moments to a compound with one d electron that really has none, as it does the metal SrVO₃, and VO₂, whose ions really pair."], "caution": "Some of these results are doubtful; see the notes after them.", "structure": {"cell": {"a": 9.823, "b": 5.907, "c": 4.958}, "sites": [["Ti", "4c", 0.2334, 0.25, 0.0473], ["P", "4c", 0.4085, 0.25, 0.6159], ["O", "4c", 0.0618, 0.25, 0.8454], ["O", "4c", 0.3754, 0.25, 0.3161], ["O", "8d", 0.1604, 0.5463, 0.2626]], "relaxed_in": "r²SCAN+U (U = 1.4 eV on Ti)", "before_relaxation": {"source": "a calculated one from the Materials Project", "space_group": "Pnma", "cell": {"a": 10.005, "b": 6.027, "c": 4.97}, "sites": [["Ti", "4c", 0.2305, 0.25, 0.0181], ["P", "4c", 0.4009, 0.25, 0.5833], ["O", "4c", 0.0508, 0.25, 0.8556], ["O", "4c", 0.3765, 0.25, 0.2796], ["O", "8d", 0.1718, 0.5497, 0.2265]]}}, "values": {"formation_energy_eV_per_atom": -2.847, "energy_above_hull_meV_per_atom": 35, "band_gap_eV": 1.94, "gap_is_direct": false, "least_direct_gap_eV": 2.02, "density_g_per_cm3": 3.3, "volume_Å3_per_atom": 11.98, "magnetic_order": "ferromagnetic", "kind_of_order_is_decided_in_this_method": false, "net_moment_μB_per_formula_unit": 1.0, "dimensions_of_bonding": 3, "is_polar": false, "nearest_neighbours_Å": {"P–O": 1.52, "Ti–O": 1.93}, "neighbours": {"Ti": "6 O at 1.93 to 2.17 Å [TiO₆ octahedron, uneven bonds, angles 69 to 107°]", "P": "4 O (2 at 1.52 and 2 at 1.56 Å)", "O1": "1 P at 1.52 Å and 1 Ti at 1.96 Å (P–O–Ti 142°)", "O2": "1 P at 1.52 Å and 1 Ti at 1.93 Å (P–O–Ti 146°)", "O3": "1 P at 1.56 Å and 2 Ti at 2.13 and 2.17 Å"}, "shortest_distances_of_other_pairs_Å": {"Ti–Ti": 3.87}, "lowest_mixture_of_other_formulas": [{"formula": "Ti4O3(PO4)3", "space_group": "Cc", "share_of_atoms": 0.611, "formation_energy_eV_per_atom": -2.935, "structure_is_from": "the Materials Project"}, {"formula": "Ti2O(PO4)2", "space_group": "C2/m", "share_of_atoms": 0.361, "formation_energy_eV_per_atom": -2.893, "structure_is_by_analogy": true}, {"formula": "P", "share_of_atoms": 0.028}], "energy_above_that_mixture_meV_per_atom": -9}, "measured": ["Measured on TiPO4 (Cmcm): volume 11.09 Å³/atom (diffraction)."], "notes_on_the_results": {"notes": ["Through its 6 O, Ti shares an edge with 1 P, and corners with 4 Ti (Ti–O–Ti 128°) and 4 P. Through its 4 O, P shares an edge with 1 Ti, and corners with 4 Ti.", "The crystal lies 35 meV per atom above another structure of this formula, a measured one (COD 8103856) in space group Cmcm. That structure has a formation energy of −2.883 eV per atom and 11.4 Å³ per atom, and is listed with 12 atoms in its primitive cell. On its own mesh of k-points, that structure's gap is 2.1 eV in r²SCAN+U (a full calculation may find another magnetic order, and a gap that differs by about 1 eV).", "The magnetic order is undecided, since the lowest states are too close to rank with confidence.", "The gap depends on the order: in r²SCAN+U and on the same k-points, another state, with opposed spins and no net moment, has a gap that is 0.17 eV wider.", "Occupations of the d shells' natural orbitals, out of 1 for each spin, with U = 1.4 eV on Ti: Ti, majority 0.99, 0.22, 0.16, 0.13, 0.11 and minority 0.20, 0.16, 0.10, 0.09, 0.05.", "The electrons with a U may settle in several states, and this is the lowest that a search found in this cell.", "The band gap is indirect, from the zone-boundary point k = (0, 0.5, 0.5) to Γ. Both edges of the gap belong to the majority spin. The least direct gap within one spin lies at a point near k = (0, 0.4, 0). Here k is in the reciprocal axes of the conventional cell."]}, "run_times": {"relaxation_and_ground_state": ["The learned potential PET-MAD, first guess at the structure, which DFT may not use (24 atoms): 20 s on 4 vCPUs (AMD EPYC).", "r²SCAN+U single point, 15 runs (24 atoms): from 13 s (24 k-points, light settings) to 45 s (32 k-points, spin-polarised, light settings) on 4 vCPUs (Intel Xeon), summing to 6.8 min.", "r²SCAN+U single point, 14 runs (spin-polarised): from 11 s (48 atoms, 12 k-points, light settings) to 6.5 min (96 atoms, 48 k-points) on 16 vCPUs (Intel Xeon), summing to 11 min.", "r²SCAN+U search for the lowest filling of the orbitals, 2 runs (24 atoms, 12 k-points, spin-polarised, light settings): 26 s to 2.1 min each on 4 vCPUs (Intel Xeon).", "r²SCAN+U relaxation (24 atoms, 36 k-points, spin-polarised, 8 steps): 23 s on 16 vCPUs (Intel Xeon).", "r²SCAN+U single point with band energies, 2 runs (24 atoms, 192 k-points, spin-polarised): 33 s (bands at 25 k-points) and 37 s (bands at 72 k-points) on 16 vCPUs (Intel Xeon).", "Together these used 4.0 vCPU-hours."]}}